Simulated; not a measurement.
{"formula": "TaVSe3", "space_group": "C2/m", "property": "magnetic ground state among collinear orders", "method": {"name": "r²SCAN+rVV10", "program": "dft", "known_error": "On metals of V to Ni other than oxides and halides in our tests, it told rightly whether a magnet has a net moment or is an antiferromagnet in 82 of 96, made strong magnets' net moments 14% too large on average, and gave moments to 13 of 22 that have no magnetic order. Its competing phases and elements may have used any of our builds. Put on one zero, their energies agreed within 0.13 meV per atom in nine of ten, but about one magnetic run in fifty ended in another state."}, "notes": ["The moments are spins alone, and a site's is that within a sphere whose radius is about 0.4 of its atom's shortest bond.", "A label such as Se2 counts that element's sites, in the structure's order.", "The values with spin–orbit coupling rest on a further run, with no atom moved and the spins started along c. All the others leave it out.", "Plain r²SCAN's moments in the antiferromagnetic metals that we tested were about right where the measured ones are large, but 1 to 2 μB too high where those are about 2 μB or less. Plain r²SCAN also gives moments, small or large, to many metals that have no magnetic order."], "caution": "Some of these results are doubtful; see the notes after them.", "structure": {"cell": {"a": 13.273, "b": 3.259, "c": 11.716, "beta": 123.93}, "sites": [["Ta", "4i", 0.089, 0, 0.1452], ["V", "4i", 0.255, 0, 0.608], ["Se", "4i", 0.0898, 0, 0.3628], ["Se", "4i", 0.3211, 0, 0.3004], ["Se", "4i", 0.3942, 0, 0.0264]], "relaxed_in": "r²SCAN+rVV10", "starting_structure": "a calculated one from the Open Quantum Materials Database"}, "values": {"magnetic_order": "antiferromagnetic", "kind_of_order_is_decided_in_this_method": true, "net_moment_μB_per_formula_unit": 0.0, "site_moments_μB": {"Ta": [0.03, -0.03], "V": [0.68, -0.68], "Se2": [0.05, -0.05]}, "with_spin_orbit": {"sizes_of_spin_moments_μB": {"V": 0.69}}, "without_it_on_the_same_k_points": {"sizes_of_spin_moments_μB": {"V": 0.69}}, "list_of_orders": [{"order": "the ground state's order (spins opposed in all of the V–V pairs at 2.86 Å, none at 5.87 Å and all at 7.77 Å)", "energy_meV_per_magnetic_atom": -3.2}, {"order": "spins opposed in all of the V–V pairs at 2.86 Å, none at 5.87 Å and none at 7.77 Å", "energy_meV_per_magnetic_atom": -1.4}, {"order": "spins opposed in all of the V–V pairs at 2.86 Å, all at 5.87 Å and all at 7.77 Å", "energy_meV_per_magnetic_atom": -1.0}, {"order": "spins opposed in none of the V–V pairs at 2.86 Å, none at 5.87 Å and all at 7.77 Å (0.2 μB on V)", "energy_meV_per_magnetic_atom": -0.2}, {"order": "parallel spins (0.2 μB on V)", "energy_meV_per_magnetic_atom": 0}]}, "ground_state": {"method": "r²SCAN+rVV10", "program": "dft", "energy_above_hull_meV_per_atom": 150}, "notes_on_the_results": {"notes": ["By their coarse meshes of k-points, the list's energies can be several meV off.", "Spins are opposed in all of the V–V pairs at 2.95 Å and in none at 3.26 Å. DFT often gives a metal weak moments that the real one lacks, so this one's may not be real.", "This is the lowest state found from 13 collinear starts. The list's distances and energies, per V, are from rougher runs with fewer k-points, on the structure relaxed from parallel spins. With the two compared states relaxed and with the full k-points, this state lies 10.7 meV per V below parallel spins. The list leaves out further states, from +0.4 up.", "The ground state's bands, in r²SCAN+rVV10, touch or overlap only slightly, and that functional can close a real gap."]}}